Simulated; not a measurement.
{"formula": "NpTa3O10", "space_group": "Fddd", "property": "relaxed structure and formation energy", "method": {"name": "r²SCAN", "program": "dft", "known_error": "On compounds of Pa to Cm in our tests, with or without rVV10, it missed over 50 measured formation enthalpies by 0.07 to 0.08 eV per atom and 147 volumes by 2.2% on average."}, "notes": ["A learned potential took the relaxation's first steps, and DFT finished it. No distortion of lower symmetry was looked for, except any that an order of spins or orbitals brings, so the crystal may be unstable against one.", "The values with spin–orbit coupling rest on a further run, with no atom moved and the spins started along c. All the others leave it out. With Pa to Cm we haven't tested the coupling's effect on the formation energy against measurement, and it can differ much between functionals and between programs.", "The hull is built from a list of measured and predicted phases of these elements, in the same method. Most of those were relaxed by a learned potential and then loosely by DFT, which in a few left the potential's cell as it was.", "In our tests the cohesive energies of 22 transition metals missed by 0.4 eV per atom on average, and a compound carries its elements' errors in proportion.", "In our tests the cohesive energies of Th to Cm missed by up to 1 eV per atom.", "A label such as Ta1 counts that element's sites, in the structure's order.", "The formation energy is relative to α-Np, bcc Ta and O₂ molecules.", "Our list of phases has no other structure of this formula, so none was compared.", "A partly filled 5f shell has several states in r²SCAN, and a calculation can end in one that is up to 0.1 eV per atom above the lowest, with another gap and another ranking of the magnetic orders.", "The moments on neptunium are the spins alone, without the orbital moment, which opposes the spin and is usually as large or larger. The real moments on neptunium, and their order, may be quite different, or they may vanish.", "Neptunium has no stable isotope, so this crystal is radioactive.", "Its gap is called direct or indirect in the zone of the magnetic cell, which is twice as large as the crystal's primitive cell and folds its bands. r²SCAN puts the filled 5f levels of neptunium too high and the empty ones too low, so the real gap may be much wider than r²SCAN's, as it was by 1.5 to 2 eV in our tests of three dioxides.", "r²SCAN can choose the wrong magnetic order, or give one to a crystal that really has none."], "caution": "Some of these results are doubtful; see the notes after them.", "values": {"formation_energy_eV_per_atom": -3.186, "energy_above_hull_meV_per_atom": 0, "cohesive_energy_eV_per_atom": 7.23, "band_gap_eV": 1.8, "gap_is_direct": true, "least_direct_gap_eV": 1.8, "density_g_per_cm3": 8.21, "volume_Å3_per_atom": 13.58, "magnetic_order": "antiferromagnetic", "kind_of_order_is_decided_in_this_method": true, "net_moment_μB_per_formula_unit": 0.0, "formation_energy_with_spin_orbit_eV_per_atom": -3.185, "band_gap_with_spin_orbit_eV": 1.72, "dimensions_of_bonding": 3, "is_polar": false, "nearest_neighbours_Å": {"Ta–O": 1.84, "Np–O": 1.85}, "neighbours": {"Np": "8 O (2 at 1.85, 4 at 2.62 and 2 at 2.63 Å, the nearest two 180° apart) [distorted NpO₈ hexagonal bipyramid]", "Ta1": "6 O (2 at 1.96 and 4 at 1.97 Å) [TaO₆ octahedron, angles 84 to 96°]", "Ta2": "6 O (1 at 1.84, 4 at 1.96 and 1 at 2.29 Å) [TaO₆ octahedron, uneven bonds, angles 84 to 96°]", "O1 and O4": "2 Ta at 1.96 to 1.97 Å (143 to 145° apart) and 1 Np at 2.62 to 2.63 Å", "O2": "1 Np at 1.85 Å and 1 Ta at 2.29 Å", "O3": "2 Ta at 1.84 and 1.96 Å (180° apart)"}, "shortest_distances_of_other_pairs_Å": {"Np–Ta": 3.72, "Ta–Ta": 3.72}, "lowest_mixture_of_other_formulas": [{"formula": "Ta2O5", "space_group": "C2/c", "share_of_atoms": 0.75, "formation_energy_eV_per_atom": -3.09, "structure_is_by_analogy": true}, {"formula": "Np2O5", "space_group": "C2/c", "share_of_atoms": 0.25, "formation_energy_eV_per_atom": -3.315, "structure_is_from": "the Materials Project"}], "energy_above_that_mixture_meV_per_atom": -40}, "structure": {"origin_choice": 2, "cell": {"a": 7.443, "b": 12.869, "c": 15.883}, "sites": [["Np", "8a", 0.125, 0.125, 0.125], ["Ta", "8b", 0.125, 0.125, 0.625], ["Ta", "16g", 0.125, 0.125, 0.3857], ["O", "16f", 0.125, 0.3295, 0.125], ["O", "16g", 0.125, 0.125, 0.0086], ["O", "16g", 0.125, 0.125, 0.5014], ["O", "32h", 0.0712, 0.2729, 0.8782]], "relaxed_in": "r²SCAN", "before_relaxation": {"source": "a guess, made by putting other elements into another crystal's structure, and relaxing or resizing it with learned potentials", "space_group": "Fddd", "origin_choice": 2, "cell": {"a": 7.447, "b": 12.876, "c": 15.896}, "sites": [["Np", "8a", 0.125, 0.125, 0.125], ["Ta", "8b", 0.125, 0.125, 0.625], ["Ta", "16g", 0.125, 0.125, 0.3851], ["O", "16f", 0.125, 0.3283, 0.125], ["O", "16g", 0.125, 0.125, 0.0078], ["O", "16g", 0.125, 0.125, 0.5011], ["O", "32h", 0.072, 0.2733, 0.8783]]}}, "notes_on_the_results": {"notes": ["Through its 8 O, Np shares edges with 6 Ta, and corners with 2 Ta. Through its 6 O, Ta1 shares edges with 2 Np, and corners with 6 Ta (Ta–O–Ta 143 to 180°). Through its 6 O, Ta2 shares edges with 2 Np, and corners with 1 Np and 5 Ta (Ta–O–Ta 143 to 180°).", "The relaxed crystal is itself among the listed phases, one built by analogy with a form of UTa₃O₁₀.", "In its magnetic order, a distortion strains the crystal by up to 0.3% and shifts atoms by up to 0.03 Å, which is averaged out in the structure that is given."]}, "run_times": {"relaxation_and_ground_state": ["The learned potential PET-OMat, first guess at the structure, which DFT may not use (28 atoms): 10 s on 4 vCPUs (Intel Xeon).", "r²SCAN single point, 6 runs (28 atoms): from 22 s (3×3×3 k-mesh, light settings) to 78 s (3×3×3 k-mesh, spin-polarised) on 4 vCPUs (Intel Xeon), summing to 6.0 min.", "r²SCAN single point, 12 runs (spin-polarised): from 33 s (56 atoms, 16 k-points, light settings) to 7.3 min (56 atoms, 54 k-points) on 16 vCPUs (Intel Xeon), summing to 31 min.", "r²SCAN relaxation, 2 runs (3×3×3 k-mesh, spin-polarised): 2.0 min (28 atoms, 8 steps) and 12 min (56 atoms, 5 steps) on 16 vCPUs (Intel Xeon).", "r²SCAN single point with band energies, 3 runs (56 atoms, spin-polarised): from 73 s (12 k-points, bands at 12 k-points) to 12 min (54 k-points, bands at 51 k-points) on 16 vCPUs, summing to 21 min.", "r²SCAN+SOC single point with band energies (56 atoms, 12 k-points, bands at 12 k-points): 40 min on 32 vCPUs (Intel Xeon).", "Together these used 39 vCPU-hours."]}}